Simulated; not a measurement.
{"formula": "Ag2MgTiS4", "space_group": "I-4", "property": "elastic stiffness", "method": {"name": "r²SCAN, from the stresses under strains of about 1% with the atoms relaxed, at 0 K", "program": "dft", "known_error": "In our tests of r²SCAN on semiconductors and insulators without moments, the bulk modulus was typically 6% from the measured one (167 crystals), and the shear modulus 4%, mostly too high (57)."}, "notes": ["The constants are the independent ones, in Voigt's notation, with x along a and y in the plane of a and b.", "The first three moduli are a polycrystal's, as Hill's means of Reuss's and Voigt's bounds, and they give the sound speeds and the Debye temperature. The hydrostatic bulk modulus is a single crystal's, in the limit of zero pressure. The minimum conductivity is Cahill's estimate of what vibrations alone would carry in the same solid fully disordered, at high temperature, and isn't the crystal's.", "An elastically stable crystal can still have unstable vibrations.", "The remaining notes are on the crystal's structure and ground state.", "r²SCAN puts Cu's and Ag's filled d levels too high, so such a compound's gap is typically 0.6 to 1.1 eV too narrow, and can close."], "values": {"bulk_modulus_GPa": 60.1, "shear_modulus_GPa": 12.8, "young_modulus_GPa": 35.9, "poisson_ratio": 0.4, "elastically_stable": true, "elastic_constants_GPa": {"C11": 73.9, "C12": 54.0, "C13": 54.0, "C33": 69.6, "C44": 15.5, "C66": 17.1, "C16": 0.5}, "density_g_per_cm3": 3.8, "hydrostatic_bulk_modulus_GPa": 60.0, "bulk_modulus_bounds_GPa": [60.0, 60.2], "shear_modulus_bounds_GPa": [12.4, 13.3], "universal_anisotropy_index": 0.39, "bulk_over_shear_modulus": 4.68, "young_moduli_along_x_y_z_GPa": [27.4, 27.4, 24.0], "linear_compressibilities_along_x_y_z_per_TPa": [5.08, 5.08, 6.48], "longitudinal_sound_speed_km_per_s": 4.5, "transverse_sound_speed_km_per_s": 1.84, "mean_sound_speed_km_per_s": 2.08, "debye_temperature_K": 219, "minimum_lattice_thermal_conductivity_W_per_m_K": 0.57}, "structure": {"cell": {"a": 5.747, "c": 10.998}, "sites": [["Ag", "2a", 0, 0, 0], ["Ag", "2c", 0, 0.5, 0.25], ["Mg", "2b", 0, 0, 0.5], ["Ti", "2d", 0, 0.5, 0.75], ["S", "8g", 0.2212, 0.2632, 0.6307]], "relaxed_in": "r²SCAN", "starting_structure": "a calculated one from the Alexandria database"}, "ground_state": {"method": "r²SCAN", "program": "dft", "energy_above_hull_meV_per_atom": 27, "magnetic_order": "none"}, "run_times": {"this_property": ["r²SCAN relaxation in a fixed cell for the elastic constants, 4 runs (8 atoms, 5×5×5 k-mesh): from 14 s (4 steps) to 30 s (5 steps) on 16 vCPUs (AMD EPYC), summing to 86 s.", "r²SCAN relaxation in a fixed cell for the elastic constants (8 atoms, 5×5×5 k-mesh, 1 step): 14 s on 4 vCPUs (AMD EPYC).", "Together these used 24 vCPU-minutes."]}}